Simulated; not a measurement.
{"formula": "HoNiAl2", "space_group": "Cmcm", "property": "optical response and colour of a metal", "method": {"name": "r²SCAN", "program": "our DFT code", "known_error": "In our tests on 21 metals, its reflectance near 633 nm missed the measured one by 4 percentage points in the median, but by 19 to 28 in copper, TiN and AuAl₂, and in an earlier test by 38 in VN."}, "notes": ["The spectrum is that of independent particles, without local fields or spin–orbit coupling. The free electrons' damping isn't calculated, but taken as 0.1 eV. The transitions between bands are smeared by 0.1 eV, and their lifetimes, which would smooth peaks and dips, are left out.", "A reflectance is a flat surface's at normal incidence, and the colour is that of its mirror reflection in daylight. They and ε are means over polarisations. The film is free-standing and has that mean ε, and the sunlight is AM1.5G. The sphere is far smaller than the wavelength, and a value for a range is a mean over photon energy.", "The 4f electrons of Ho are held in the core, so every transition from or to them is missing.", "The lowest plasmon is taken as the first energy at which ε₁ rises through zero with an ε₂ under 2, or under 5 if that zero is sharp. The strongest peak of energy loss can lie far higher. Over 8 eV ε₁ often grazes zero, so the plasmon can be many eV wide, and another zero could have counted. Its energy hasn't been tested against measurement.", "The remaining notes are on the crystal's structure and ground state.", "Ho is calculated as trivalent, with its 4f electrons held in the core, so their moment and levels are left out. Its PAW file is pslibrary's, regenerated with an added f projector that was set by agreement with VASP."], "values": {"unscreened_plasma_energy_of_free_electrons_eV": 3.98, "least_unscreened_plasma_energy_over_polarisations_eV": 3.14, "polarisation_of_plasmon_and_onset": "along a", "lowest_plasmon_eV": 15.11, "interband_onset_eV": null, "reflectance_percent": {"450 nm": 52, "550 nm": 53, "633 nm": 56, "650 nm": 57}, "permittivity_at_633_nm": {"ε1": -1.7, "ε2": 20}, "interband_ε2": {"0.5 eV": 38, "0.75 eV": 24, "1 eV": 19, "1.25 eV": 28, "1.5 eV": 31, "2 eV": 19, "3 eV": 11, "5 eV": 9.3}, "plasmonic_quality_−ε1/ε2_at_633_nm": 0.09, "colour_CIELAB": {"L*": 78, "a*": 0, "b*": 1, "C*": 1}, "sunlight_absorbed_by_an_opaque_piece_percent": 43, "daylight_through_a_10_nm_film_percent": 24, "width_of_hyperbolic_range_eV": 0.0, "absorption_of_a_small_sphere_in_water_um2_per_um3": {"400 to 700 nm": 17, "700 to 1350 nm": 4.7}, "mean_interband_ε2_from_800_to_2500_nm": 27}, "structure": {"cell": {"a": 4.022, "b": 10.138, "c": 6.823}, "sites": [["Ho", "4c", 0, 0.0605, 0.25], ["Ni", "4c", 0, 0.7844, 0.25], ["Al", "8f", 0, 0.3413, 0.0549]], "relaxed_in": "r²SCAN", "starting_structure": "a calculated one from the Materials Project"}, "ground_state": {"method": "r²SCAN", "program": "our DFT code", "energy_above_hull_meV_per_atom": 0, "magnetic_order_without_4f_moments": "none"}, "notes_on_the_results": {"notes": ["The free electrons' plasma energy is 3.98 eV (4.8 along a, 3.8 along b and 3.1 along c). The plasmon is given for light polarised along a, where the crystal conducts best. That polarisation's ε₁ first rises through zero at 1.09 eV, but with an ε₂ of 18 that is too damped to count as a plasmon. The lowest zero that is sharp, or has little loss, is the plasmon at 15.11 eV.", "Up to 8 eV, the mean ε₂ of the transitions between bands has a local peak of 34 at 1.4 eV. For light polarised along a, the ε₂ of the transitions between bands is already over 1 at 0.3 eV, the lowest energy that is looked at, so no onset is given. A clear window, in which it stays under 1 just above the plasmon, is looked for only where the plasmon lies under 5 eV.", "At 633 nm, by axis, ε is −6.6 + 17i along a, 0.43 + 23i along b and 1.0 + 19i along c. Depending on the polarisation, it reflects 60% along a, 55% along b and 52% along c, a contrast of 8 points.", "Between 0.5 and 5 eV, a small sphere of it in water absorbs with its most prominent peak at 3.08 eV, where its cross-section for each volume is 31 μm² per μm³ and ε is −0.87 + 7.5i for the polarisation that absorbs most. By 5 eV that cross-section has risen further, to 57. The sphere's plasmon needs ε₁ near −3.5 and a small ε₂.", "From 2.99 eV to 4.48 eV, ε₁ is negative for one polarisation and positive for another, and that is the widest of several such stretches. But to count as hyperbolic it has to be larger in size than ε₂ in both, and no such range is 0.05 eV wide. Within that stretch it comes nearest at 3.40 eV, where ε is 3.2 + 11i along a, 2.7 + 9.9i along b and −4.0 + 13i along c."]}, "run_times": {"this_property": ["Our DFT code, r²SCAN single point with independent-particle optics (8 atoms, 540 k-points, 62 empty bands): 12 min on 4 vCPUs (AMD EPYC)."]}}